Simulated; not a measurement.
{"formula": "Ba2HgSn", "space_group": "Fm-3m", "property": "refractive index and optical absorption", "method": {"name": "r²SCAN by independent particles, moved to HSE06's gap, without excitons, local fields, phonons or spin–orbit coupling", "program": "dft", "known_error": "In our test on PbTe, whose gap spin–orbit coupling nearly closes, this method falsely made it a solar cell of 28% efficiency."}, "notes": ["The remaining notes are on the crystal's structure and ground state.", "With spin–orbit coupling a gap in r²SCAN is usually too narrow, so it needn't be nearer the real one than the gap without."], "caution": "Some of these results are doubtful; see the notes after them.", "structure": {"cell": {"a": 8.446}, "sites": [["Ba", "8c", 0.25, 0.25, 0.25], ["Hg", "4a", 0, 0, 0], ["Sn", "4b", 0.5, 0.5, 0.5]], "relaxed_in": "r²SCAN", "starting_structure": "a calculated one from the Open Quantum Materials Database"}, "values": {"refractive_index_at_long_wavelengths": 6.12, "electronic_permittivity": 37.4, "refractive_index_at_589_nm": 3.35, "abbe_number": null, "onset_of_direct_absorption_at_1_per_μm_eV": 0.48, "onset_above_band_gap_eV": 0.22, "onset_of_direct_absorption_at_10_per_μm_eV": 0.77, "direct_absorption_at_589_nm_per_μm": 80, "efficiency_of_an_ideal_solar_cell_0.5_μm_thick_by_direct_absorption_percent": 3.2}, "ground_state": {"method": "r²SCAN", "program": "dft", "energy_above_hull_meV_per_atom": 0, "magnetic_order": "none"}, "notes_on_the_results": {"notes": ["Spin–orbit coupling takes much of HSE06's least direct gap, so this spectrum, which lacks it, may be far from the real one.", "Every transition is moved up by 0.11 eV, which makes the least direct gap 0.48 eV, as in HSE06. The band gap in HSE06 is 0.26 eV, and without phonons nothing is absorbed between the two.", "The transition across r²SCAN's least direct gap, at L, is allowed: its Kane energy 2|p|²/m is 5.84 eV, as a mean over polarisations. That is summed over the 2 transitions within about 0.03 eV of the lowest.", "Up to 7 eV, the mean ε₂, smoothed by 0.1 eV, has 5 peaks, of which the lowest in energy and the most prominent are 62 at 0.9 eV, 25 at 2.1 eV, 6.4 at 4.7 eV and 3.9 at 5.6 eV.", "Light of 589 nm lies above the direct gap, so the index there is the real part of a complex one, which we haven't tested and which can change fast with the wavelength. The index doesn't rise from 656 nm to 486, where it is 3.66 and 1.52, so it has no Abbe number.", "Sunlight (AM1.5G) offers 69.0 mA/cm² above the band gap of 0.26 eV, of which a film 500 nm thick on a mirror, with no reflection at its front, absorbs 66.7 by direct transitions. With only the radiative loss of a perfect absorber with that gap, a film's efficiency would be 3.2%.", "Spin–orbit coupling, which is left out, narrows the least direct gap by 0.36 eV, and may move the onsets by as much. A solar cell's efficiency could be far from this one.", "Spin–orbit coupling may invert these bands, which would make this spectrum's edge false.", "The onsets share the error of HSE06's gap. In our tests on 27 semiconductors to which it gave under 1 eV, HSE06 missed the measured gap by 0.2 eV on average.", "The remaining notes are on the crystal's structure and ground state.", "In r²SCAN, a gap as narrow as this crystal's is often half the real one, or less."]}, "run_times": {"this_property": ["HSE06 single point with band energies, 2 runs (4 atoms, 5×5×5 k-mesh): 13 s (bands at 4 k-points) and 24 s (bands at 3 k-points) on 16 vCPUs (Intel Xeon).", "r²SCAN single point with independent-particle optics (4 atoms, 6×6×6 k-mesh, 64 bands, k·p interpolation between the k-points): 20 s on 4 vCPUs (Intel Xeon).", "r²SCAN single point with independent-particle optics (4 atoms, 6×6×6 k-mesh, 1 k-point for the optics, 17 empty bands): 8 s on 4 vCPUs (Intel Xeon).", "Together these used 12 vCPU-minutes."]}}